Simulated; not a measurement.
{"formula": "LiP5", "space_group": "Pna2_1", "property": "refractive index and optical absorption", "method": {"name": "r²SCAN by independent particles, moved to HSE06's gap, without excitons, local fields, phonons or spin–orbit coupling", "program": "dft", "known_error": "In our tests on 54 crystals with direct gaps over 1.2 eV, it missed the refractive index measured below the gap by 3% on average, while Abbe numbers were about a quarter too high, and absorption near the edge was often only half the measured."}, "notes": ["The onsets share the error of HSE06's gap. In our tests on 150 semiconductors to which it gave 1 to 4 eV, HSE06 missed the measured gap by 0.3 eV on average, and was up to about 1 eV too narrow in ionic ones.", "Coordinates of k are in the reciprocal axes of the conventional cell.", "The remaining notes are on the crystal's structure and ground state.", "The gap in r²SCAN is typically 20 to 30% too narrow, by our tests."], "caution": "Some of these results are doubtful; see the notes after them.", "structure": {"cell": {"a": 10.52, "b": 6.689, "c": 6.588}, "sites": [["Li", "4a", 0.0781, 0.0373, 0], ["P", "4a", 0.0854, 0.5836, 0.3738], ["P", "4a", 0.0927, 0.5953, 0.858], ["P", "4a", 0.1304, 0.1105, 0.6306], ["P", "4a", 0.1915, 0.4459, 0.1154], ["P", "4a", 0.1919, 0.4214, 0.6154]], "relaxed_in": "r²SCAN", "starting_structure": "a measured one from the Crystallography Open Database"}, "values": {"refractive_index_at_long_wavelengths": 3.06, "electronic_permittivity": 9.36, "refractive_index_at_589_nm": 3.5, "refractive_index_at_589_nm_by_polarisation": {"along a": 3.55, "along b": 3.43, "along c": 3.52}, "birefringence_at_long_wavelengths": 0.122, "birefringence_at_589_nm": 0.117, "abbe_number": null, "onset_of_direct_absorption_at_1_per_μm_eV": 2.28, "onset_above_band_gap_eV": 0.3, "onset_of_direct_absorption_at_10_per_μm_eV": 2.6, "direct_absorption_at_589_nm_per_μm": 0.078, "efficiency_of_an_ideal_solar_cell_0.5_μm_thick_by_direct_absorption_percent": 15.0}, "ground_state": {"method": "r²SCAN", "program": "dft", "energy_above_hull_meV_per_atom": 13, "magnetic_order": "none"}, "notes_on_the_results": {"notes": ["Every transition is moved up by 0.48 eV, which makes the least direct gap 1.98 eV, as in HSE06. That is also its band gap.", "The transition across r²SCAN's least direct gap, at a point near k = (0.21, 0.36, 0), is forbidden or nearly so: its Kane energy 2|p|²/m is under 0.01 eV. The first transition at that point whose mean Kane energy is 1 eV or more lies 0.85 eV higher.", "Some polarisation reaches 1 per μm at 2.19 eV, and at 2.44 eV all of them do, a spread of 0.25 eV. By axis, it is first reached at 2.44 eV along a, 2.39 eV along b and 2.19 eV along c.", "Up to 9 eV, the mean ε₂, smoothed, has peaks of 12 at 3.7 eV and 14 at 5.2 eV.", "Light of 589 nm lies above the direct gap, so the index there is the real part of a complex one, which we haven't tested and which can change fast with the wavelength. The mean index rises by 0.6361 from 656 to 486 nm, for an Abbe number of 3.9, which doesn't count, since the crystal absorbs at or near those wavelengths.", "Sunlight (AM1.5G) offers 15.0 mA/cm² above the band gap of 1.98 eV, of which a film 500 nm thick on a mirror, with no reflection at its front, absorbs 9.8. With only the radiative loss of a perfect absorber with that gap, a film's efficiency would be 15.0%."]}, "run_times": {"this_property": ["HSE06 single point with band energies (24 atoms, 24 k-points, bands at 9 k-points): 50 s on 16 vCPUs (AMD EPYC).", "r²SCAN single point with independent-particle optics, 2 runs (24 atoms, 36 k-points): 32 s (1 k-point for the optics, 38 empty bands) and 7.8 min (90 empty bands) on 4 vCPUs (AMD EPYC).", "Together these used 47 vCPU-minutes."]}}